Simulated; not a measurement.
{"formula": "CH2N5Rb", "space_group": "Pnma", "property": "band gap", "method": {"name": "HSE06, without phonons or spin–orbit coupling, but for the values that name the coupling", "program": "dft", "known_error": "In our tests on crystals other than halides to which it gave 4 to 6 eV, HSE06 missed 14 measured band gaps by 0.4 eV on average, nearly always too narrow, and 28 edges of absorption by as much, either way."}, "notes": ["Coordinates of k are in the reciprocal axes of the conventional cell."], "values": {"band_gap_eV": 5.54, "gap_type": "direct", "valence_top_at": "Γ", "conduction_bottom_at": "Γ", "least_direct_gap_eV": 5.54, "band_gap_with_spin_orbit_eV": 5.54}, "structure": {"cell": {"a": 7.227, "b": 6.769, "c": 8.946}, "sites": [["Rb", "4c", 0.0171, 0.25, 0.2005], ["C", "4c", 0.2178, 0.25, 0.7397], ["N", "4c", 0.2353, 0.25, 0.8923], ["N", "8d", 0.1842, 0.1539, 0.5155], ["N", "8d", 0.2051, 0.0859, 0.6563], ["H", "8d", 0.205, 0.6239, 0.4311]], "relaxed_in": "r²SCAN+rVV10", "starting_structure": "a calculated one from the Materials Project"}, "ground_state": {"method": "r²SCAN+rVV10", "program": "dft", "energy_above_hull_meV_per_atom": 85, "band_gap_eV": 4.47, "magnetic_order": "none"}, "notes_on_the_results": {"notes": ["The conduction bands are as low at a point near k = (0, 0.4, 0.42), to within 0.01 eV.", "Spin–orbit coupling doesn't change the gap in r²SCAN on this structure, and so is taken not to change HSE06's."]}, "run_times": {"this_property": ["HSE06 single point with band energies (36 atoms, 3×3×3 k-mesh, bands at 9 k-points): 27 s on 16 vCPUs (Intel Xeon).", "r²SCAN single point (36 atoms, 24 k-points): 22 s on 4 vCPUs (Intel Xeon).", "r²SCAN single point (36 atoms, 96 k-points): 8 s on 16 vCPUs (Intel Xeon).", "r²SCAN single point with band energies, 3 runs (36 atoms, 24 k-points): from 4 s (bands at 13 k-points) to 15 s (bands at 25 k-points) on 16 vCPUs, summing to 33 s.", "r²SCAN+SOC single point with band energies (36 atoms, 24 k-points, with a search for the band edges over many further k-points): 33 s on 16 vCPUs (Intel Xeon).", "Together these used 28 vCPU-minutes.", "Of these, the runs added for a study of the band edges with spin–orbit coupling (methods run: r²SCAN, r²SCAN+SOC) used 21 vCPU-minutes.", "A calculation may also rest on runs that weren't added for it."]}}